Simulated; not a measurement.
{"formula": "Mn5Nb(PO4)6", "space_group": "P1", "property": "band gap and magnetic moments under pressure", "method": {"name": "r²SCAN+U (U = 1.7 eV on Mn), from cells of slightly less and more volume with the shape and atoms relaxed, at 0 K", "program": "dft", "known_error": "In our tests of r²SCAN on nine mostly stiff crystals without moments, the gap's dE/d ln V was on average 1.0 eV from the measured one and its dE/dP 7 meV per GPa, though a soft crystal's error per GPa can be many times that, and those tests say nothing of a magnet's slopes."}, "notes": ["The remaining notes are on the crystal's structure and ground state.", "In our tests on oxides of divalent Mn or Ni, the gap in r²SCAN with a U was mostly too narrow, by up to 1.8 eV.", "r²SCAN+U can choose the wrong magnetic order, or give one to a crystal that really has none.", "With a U, an order of the d orbitals can distort a crystal far more than it really does."], "caution": "Some of these results are doubtful; see the notes after them.", "structure": {"cell": {"a": 8.453, "b": 8.545, "c": 8.58, "alpha": 117.52, "beta": 91.6, "gamma": 119.46}, "sites": [["Mn", "1a", 0, 0, 0], ["Mn", "1a", 0.1382, 0.7036, 0.8491], ["Mn", "1a", 0.2779, 0.4133, 0.7066], ["Mn", "1a", 0.618, 0.6723, 0.3229], ["Mn", "1a", 0.7918, 0.423, 0.2099], ["Nb", "1a", 0.4974, 0.999, 0.4964], ["P", "1a", 0.0795, 0.9101, 0.3043], ["P", "1a", 0.184, 0.4985, 0.3977], ["P", "1a", 0.3864, 0.2041, 0.8959], ["P", "1a", 0.6046, 0.9294, 0.1043], ["P", "1a", 0.6764, 0.5081, 0.6062], ["P", "1a", 0.8978, 0.214, 0.8158], ["O", "1a", 0.0309, 0.5351, 0.3647], ["O", "1a", 0.0643, 0.3872, 0.7954], ["O", "1a", 0.081, 0.8908, 0.116], ["O", "1a", 0.1102, 0.1118, 0.4584], ["O", "1a", 0.1618, 0.3022, 0.2422], ["O", "1a", 0.198, 0.523, 0.5889], ["O", "1a", 0.2213, 0.0207, 0.9039], ["O", "1a", 0.2478, 0.8929, 0.3534], ["O", "1a", 0.3313, 0.3316, 0.8621], ["O", "1a", 0.3851, 0.6942, 0.4291], ["O", "1a", 0.4099, 0.7685, 0.9511], ["O", "1a", 0.4475, 0.0919, 0.7328], ["O", "1a", 0.5215, 0.5269, 0.6784], ["O", "1a", 0.5508, 0.3667, 0.0837], ["O", "1a", 0.5769, 0.8868, 0.2676], ["O", "1a", 0.6142, 0.271, 0.5305], ["O", "1a", 0.6613, 0.1566, 0.1849], ["O", "1a", 0.6848, 0.5404, 0.4461], ["O", "1a", 0.7346, 0.052, 0.6209], ["O", "1a", 0.7605, 0.8973, 0.0497], ["O", "1a", 0.8353, 0.3287, 0.9621], ["O", "1a", 0.8709, 0.653, 0.7565], ["O", "1a", 0.8873, 0.7158, 0.2746], ["O", "1a", 0.9447, 0.0765, 0.8436]], "relaxed_in": "r²SCAN+U (U = 1.7 eV on Mn)", "starting_structure": "a calculated one from the Materials Project"}, "values": {"gap_slope_with_pressure_meV_per_GPa": null, "gap_slope_with_log_volume_eV": null, "least_direct_gap_slope_with_log_volume_eV": -0.56, "log_moment_slope_with_log_volume": 0.13, "hydrostatic_bulk_modulus_GPa": 110}, "ground_state": {"method": "r²SCAN+U", "program": "dft", "energy_above_hull_meV_per_atom": 39, "band_gap_eV": 1.21, "magnetic_order": "ferrimagnetic", "kind_of_order_is_decided_in_this_method": false}, "notes_on_the_results": {"notes": ["With 2% less and more volume (steps of 0.02 in ln V), and the shape and atoms relaxed, in the same magnetic order, the pressure changes by +2.26 and −2.14 GPa, which is a bulk modulus of 110 GPa. Each 1% of volume changes a by 0.20%, b by 0.36% and c by 0.29%, and the angles too.", "The r²SCAN+U gap changes by +20 meV when squeezed and by −9 meV when stretched. Those make no single slope. The squeezed side alone gives a dE/d ln V of −1.00 eV and the stretched side −0.46, and neither counts as a result.", "The least direct gap changes by +15 meV when squeezed and by −7 meV when stretched, so its dE/d ln V is −0.56 eV and its dE/dP is 5.1 meV per GPa. The two sides differ, so that slope is rough.", "The integral of the spin density's size, which is 0.62 μB per atom, changes by −0.24% when squeezed and by +0.28% when stretched, so d ln m/d ln V is 0.13. The net moment doesn't change.", "A slope of under 1 eV in the volume is within the method's error, so even its sign is unsure.", "The remaining notes are on the crystal's structure and ground state.", "The crystal's relaxation began in space group R3 with 36 atoms in the primitive cell, and didn't keep that symmetry.", "The magnetic order is undecided, since the lowest states are too close to rank with confidence."]}, "run_times": {"this_property": ["r²SCAN+U relaxation in a fixed cell, 11 runs (36 atoms, 5×5×5 k-mesh, spin-polarised): from 6.7 min (5 steps) to 11 min (9 steps) on 16 vCPUs, summing to 94 min.", "r²SCAN+U single point with band energies, 3 runs (36 atoms, 5×5×5 k-mesh, spin-polarised): from 2.1 min to 2.9 min (both of those: bands at 53 k-points) on 16 vCPUs (AMD EPYC), summing to 7.3 min.", "Together these used 27 vCPU-hours."]}}